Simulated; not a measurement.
{"formula": "BaCrC", "space_group": "P4/nmm", "property": "electric field gradients and quadrupole couplings", "method": {"name": "r²SCAN+rVV10", "program": "dft", "known_error": "In our tests on 74 crystals, none a known magnet or with a U, 83 quadrupole couplings lay typically 10% from the measured ones, but small ones can be far off, and in four salts with nearly degenerate d orbitals Fe's Mössbauer splittings were mostly 1.6 to 3 times too large."}, "notes": ["The gradients are for atoms at rest. Vzz is the tensor's principal value of largest size. A coupling is the size of eQVzz/h, for the isotope's tabulated quadrupole moment Q (Stone, IAEA, INDC(NDS)-0833, 2021).", "The gradients are those of the magnetic state, whose order, uneven filling of the orbitals or slight distortion can give a site a gradient or an asymmetry that the structure's symmetry forbids. Where it makes a site's atoms differ, the largest is given. An NQR line leaves out the hyperfine field of that order, which would split it.", "The remaining notes are on the crystal's structure and ground state.", "r²SCAN puts the magnetic metals Cr, Fe and Co too low in energy beside many of their compounds, so one that has been made can seem unstable, most of all where that element is among its competing phases.", "r²SCAN+rVV10 can give a metal moments that are too large, or that the real one lacks, and can choose the wrong order."], "caution": "Some of these results are doubtful; see the notes after them.", "values": {"sites": {"Ba": {"Vzz_1e21_V_per_m2": -16.4, "asymmetry": 0.0, "Vzz_axis": "along c (towards a neighbouring C)", "isotope": "137Ba", "quadrupole_coupling_size_MHz": 93.6, "highest_NQR_line_MHz": 46.8}, "Cr": {"Vzz_1e21_V_per_m2": 9.03, "asymmetry": 0.0, "isotope": "53Cr", "quadrupole_coupling_size_MHz": 32.7, "highest_NQR_line_MHz": 16.4}, "C": {"Vzz_1e21_V_per_m2": 2.16, "asymmetry": 0.0}}}, "structure": {"origin_choice": 2, "cell": {"a": 3.739, "c": 9.508}, "sites": [["Ba", "2c", 0.25, 0.25, 0.2908], ["Cr", "2a", 0.75, 0.25, 0], ["C", "2c", 0.25, 0.25, 0.9188]], "relaxed_in": "r²SCAN+rVV10", "starting_structure": "a guess, made by putting other elements into a known structure and scaling its cell"}, "ground_state": {"method": "r²SCAN+rVV10", "program": "dft", "energy_above_hull_meV_per_atom": 111, "magnetic_order": "antiferromagnetic"}, "notes_on_the_results": {"notes": ["At Cr and C, a coarser mesh of k-points may change the gradient by up to a quarter, or by 0.04 × 10²¹ V/m² where it is small."]}, "run_times": {"this_property": ["r²SCAN+rVV10 single point with electric field gradients, 2 runs (12 atoms, spin-polarised): 29 s (507 k-points) and 49 s (864 k-points) on 16 vCPUs (AMD EPYC)."]}}